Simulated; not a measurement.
{"formula": "C6H6CuN2O4", "space_group": "C2/c", "property": "refractive index and optical absorption", "method": {"name": "r²SCAN+rVV10 by independent particles, moved to HSE06's gap, without excitons, local fields, phonons or spin–orbit coupling", "program": "dft", "known_error": "We have no test on magnets, and in our tests on 54 other crystals with direct gaps over 1.2 eV, it missed the refractive index measured below the gap by 3% on average."}, "notes": ["The onsets share the error of HSE06's gap. In our tests on nine magnetic oxides of copper, HSE06's gap was always wider than the measured one, by 1.4 eV on average.", "The remaining notes are on the crystal's structure and ground state.", "Another structure of this formula may hold other molecules, as an isomer does, and then isn't a form of the same compound.", "r²SCAN binds monovalent Cu in oxides too weakly against divalent Cu and the metal, by about 0.1 eV for each Cu atom in our test against measurement. So it makes Cu₂O unstable against CuO and Cu, though the real one is stable.", "Without a U, the gap in r²SCAN+rVV10 of a compound with moments on an open d shell can be several times too narrow.", "r²SCAN+rVV10 can choose the wrong magnetic order, or give one to a crystal that really has none."], "caution": "Some of these results are doubtful; see the notes after them.", "structure": {"cell": {"a": 11.298, "b": 7.539, "c": 8.48, "beta": 94.38}, "sites": [["Cu", "4c", 0.25, 0.25, 0], ["C", "8f", 0.0012, 0.1749, 0.4744], ["C", "8f", 0.1038, 0.0744, 0.4708], ["C", "8f", 0.1631, 0.4703, 0.2478], ["O", "8f", 0.1427, 0.4875, 0.885], ["O", "8f", 0.2201, 0.3311, 0.2141], ["N", "8f", 0.102, 0.1002, 0.9965], ["H", "8f", 0.0031, 0.3166, 0.4551], ["H", "8f", 0.1308, 0.4441, 0.6484], ["H", "8f", 0.1873, 0.1351, 0.4471]], "relaxed_in": "r²SCAN+rVV10", "starting_structure": "a measured one from the Crystallography Open Database"}, "values": {"refractive_index_at_long_wavelengths": 1.73, "electronic_permittivity": 2.99, "refractive_index_at_589_nm": 1.76, "refractive_index_at_589_nm_by_polarisation": {"at 34° from c": 1.64, "at 29° from a": 1.82, "along b": 1.82}, "birefringence_at_long_wavelengths": 0.169, "birefringence_at_589_nm": 0.179, "abbe_number": 29, "onset_of_direct_absorption_at_1_per_μm_eV": 3.8, "onset_above_band_gap_eV": 0.07, "onset_of_direct_absorption_at_10_per_μm_eV": 3.89, "direct_absorption_at_589_nm_per_μm": 0, "efficiency_of_an_ideal_solar_cell_0.5_μm_thick_by_direct_absorption_percent": 0.3}, "ground_state": {"method": "r²SCAN+rVV10", "program": "dft", "energy_above_hull_meV_per_atom": 255, "magnetic_order": "antiferromagnetic"}, "notes_on_the_results": {"notes": ["Every transition is moved up by 2.18 eV, which makes the least direct gap 3.77 eV, as in HSE06. The band gap in HSE06 is 3.72 eV, and without phonons nothing is absorbed between the two.", "The transition across r²SCAN+rVV10's least direct gap is forbidden or nearly so: its Kane energy 2|p|²/m is under 0.01 eV. The first transition at that point whose mean Kane energy is 1 eV or more lies 2.70 eV higher.", "Some polarisation reaches 1 per μm at 3.79 eV, and at 4.07 eV all of them do, a spread of 0.28 eV. The first polarisation lies along c and the last perpendicular to the ab plane, 6° apart. In between, the strongest absorption falls back to 1.4 per μm, at 4.02 eV.", "Up to 11 eV, the mean ε₂, smoothed by 0.1 eV, has 6 peaks, of which the lowest in energy and the most prominent are 0.58 at 3.9 eV, 3.4 at 6.7 eV, 3.0 at 8.6 eV and 2.4 at 9.9 eV.", "The shift exceeds the gap that it corrects, so the strength of the absorption near the edge is uncertain. Where that absorption is strong, the index is uncertain too, even at long wavelengths. In a magnet one shift for all transitions is crude, and those within an ion's own shell, which colour many such crystals, are missing. Local fields, which are strong in a molecule or a molecular ion, would lower the index most along its bonds, and can halve the birefringence, though they hardly changed a carbonate's.", "The remaining notes are on the crystal's structure and ground state.", "Its volume ends 5% smaller than in the measured structure from which it began.", "Another structure of this formula, a measured one (COD 4308564) in space group C2/c too but with its atoms arranged differently, lies 10 meV per atom below the crystal."]}, "run_times": {"this_property": ["HSE06 single point with band energies (76 atoms, 12 k-points, bands at 6 k-points, spin-polarised): 94 s on 32 vCPUs (AMD EPYC).", "r²SCAN+rVV10 single point with independent-particle optics, 2 runs (76 atoms, 60 k-points, spin-polarised): 96 s (1 k-point for the optics, 97 empty bands) and 50 min (178 empty bands, k·p interpolation between the k-points) on 16 vCPUs (AMD EPYC).", "Together these used 15 vCPU-hours."]}}